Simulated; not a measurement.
{"formula": "Ba4Pd3Ge", "space_group": "Pmm2", "property": "relaxed structure and formation energy", "method": {"name": "r²SCAN", "program": "dft", "known_error": "On alloys and other crystals with few anions or none in our tests, it missed measured formation enthalpies by 0.05 eV per atom and volumes by 1.5% on average. Its competing phases and elements may have used any of our builds. Put on one zero, their energies agreed within 0.13 meV per atom in nine of ten, but about one magnetic run in fifty ended in another state."}, "notes": ["A learned potential took the relaxation's first steps, and DFT finished it. No distortion of lower symmetry was looked for, except any that an order of spins or orbitals brings, so the crystal may be unstable against one.", "The hull is built from a list of measured and predicted phases of these elements, in the same method. Most of those were relaxed by a learned potential and then loosely by DFT, which in a few left the potential's cell as it was.", "In our tests the cohesive energies of 22 transition metals missed by 0.4 eV per atom on average, and a compound carries its elements' errors in proportion.", "The states at the Fermi level are averaged over about 0.1 eV.", "A label such as Ba1 counts that element's sites, in the structure's order.", "The formation energy is relative to bcc Ba, fcc Pd (ferromagnetic in r²SCAN, unlike the real metal; the moments lower that metal by about 10 meV per Pd atom) and diamond Ge.", "Our list of phases has no other structure of this formula, so none was compared."], "structure": {"cell": {"a": 4.741, "b": 4.705, "c": 11.392}, "sites": [["Ba", "1a", 0, 0, 0], ["Ba", "1b", 0, 0.5, 0.4986], ["Ba", "1c", 0.5, 0, 0.7113], ["Ba", "1d", 0.5, 0.5, 0.2201], ["Pd", "1a", 0, 0, 0.2953], ["Pd", "1b", 0, 0.5, 0.8145], ["Pd", "1c", 0.5, 0, 0.4237], ["Ge", "1d", 0.5, 0.5, 0.9041]], "relaxed_in": "r²SCAN", "before_relaxation": {"source": "a calculated one from the Alexandria database", "space_group": "Pmm2", "cell": {"a": 4.704, "b": 4.719, "c": 11.746}, "sites": [["Ba", "1a", 0, 0, 0], ["Ba", "1b", 0, 0.5, 0.4952], ["Ba", "1c", 0.5, 0, 0.7137], ["Ba", "1d", 0.5, 0.5, 0.2193], ["Pd", "1a", 0, 0, 0.2904], ["Pd", "1b", 0, 0.5, 0.8124], ["Pd", "1c", 0.5, 0, 0.4253], ["Ge", "1d", 0.5, 0.5, 0.906]]}}, "values": {"formation_energy_eV_per_atom": -0.589, "energy_above_hull_meV_per_atom": 53, "cohesive_energy_eV_per_atom": 3.63, "band_gap_eV": 0.0, "states_at_fermi_level_per_eV_per_atom": 0.52, "unenhanced_sommerfeld_coefficient_mJ_per_K2_per_mol_of_atoms": 1.23, "density_g_per_cm3": 6.15, "volume_Å3_per_atom": 31.77, "magnetic_order": "none", "dimensions_of_bonding": 3, "is_polar": true, "nearest_neighbours_Å": {"Pd–Ge": 2.58, "Pd–Pd": 2.79, "Ba–Pd": 3.16, "Ba–Ge": 3.22}, "neighbours": {"Ba1": "3 Pd (2 at 3.16 and 1 at 3.36 Å), 4 Ge at 3.51 Å and 6 Ba (2 at 4.05 and 4 at 4.18 Å)", "Ba2": "7 Pd (2 at 3.30, 4 at 3.45 and 1 at 3.60 Å) and 6 Ba (2 at 3.96 and 4 at 4.13 Å)", "Ba3": "2 Ge at 3.22 Å, 5 Pd (1 at 3.28 and 4 at 3.54 Å) and 6 Ba (2 at 4.05 and 4 at 4.13 Å)", "Ba4": "6 Pd (2 at 3.30 and 4 at 3.45 Å), 1 Ge at 3.60 Å and 6 Ba (2 at 3.96 and 4 at 4.18 Å)", "Pd1 and Pd3": "2 Pd at 2.79 Å (117° apart) and 7 Ba at 3.28 to 3.45 Å", "Pd2": "2 Ge at 2.58 Å (133° apart) and 7 Ba (2 at 3.16, 4 at 3.54 and 1 at 3.60 Å)", "Ge": "2 Pd at 2.58 Å (133° apart) and 7 Ba (2 at 3.22, 4 at 3.51 and 1 at 3.60 Å)"}, "lowest_mixture_of_other_formulas": [{"formula": "BaPd", "space_group": "P6_3/mmc", "share_of_atoms": 0.625, "formation_energy_eV_per_atom": -0.589, "structure_is_from": "the Materials Project"}, {"formula": "Ba2Ge", "space_group": "Pnma", "share_of_atoms": 0.188, "formation_energy_eV_per_atom": -0.64, "structure_is_from": "the Materials Project"}, {"formula": "BaPdGe", "space_group": "P2_13", "share_of_atoms": 0.188, "formation_energy_eV_per_atom": -0.822, "structure_is_by_analogy": true}], "energy_above_that_mixture_meV_per_atom": 53}, "notes_on_the_results": {"notes": ["No lower state came from starting with parallel spins."]}, "run_times": {"relaxation_and_ground_state": ["The learned potential PET-MAD, first guess at the structure, which DFT may not use (8 atoms): 9 s on 4 vCPUs (AMD EPYC).", "r²SCAN single point, 5 runs (8 atoms): from 14 s (144 k-points, light settings) to 46 s (144 k-points, spin-polarised, light settings) on 4 vCPUs (AMD EPYC), summing to 2.3 min.", "r²SCAN relaxation (8 atoms, 168 k-points, 7 steps): 17 s on 16 vCPUs (AMD EPYC).", "r²SCAN single point with band energies (8 atoms, 196 k-points, bands at 186 k-points): 13 s on 16 vCPUs (AMD EPYC).", "Together these used 18 vCPU-minutes."]}}